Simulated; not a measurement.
{"material": "amorphous Hf₆₂La₃₈ oxynitride with 47% N", "nominal_atomic_percent": {"Hf": 25.15, "La": 15.41, "N": 27.94, "O": 31.5}, "how_its_cells_were_made": "The learned potential PET-MAD-S 1.6 cooled 6 melts of about 99 atoms (starting temperature 4500 K) at 98 to 300 K/ps, with its pressure corrected to DFT's, to 45% of their starting temperature, and then to 300 K in a few ps. VASP, in r²SCAN+rVV10 without spin, then relaxed each glass's atoms and volume at 0 K. Springs kept the hot anions from pairing. So fast a quench leaves more disorder than a real glass has, and the composition may really crystallise or unmix.", "cell": "Number 1 of 6. One cell's values scatter about the glass's.", "atoms_in_the_cell": {"Hf": 25, "La": 16, "N": 28, "O": 32}, "structure": {"method": "A learned potential's quench, last relaxed in r²SCAN+rVV10 by our DFT code.", "cubic_cell_side_angstrom": 11.544, "positions_angstrom": {"Hf": [[5.72, 9.79, 2.07], [4.94, 2.43, 10.31], [6.04, 10.87, 7.31], [1.53, 9.58, 1.95], [10.32, 7.34, 1.48], [1.15, 2.77, 9.62], [3.44, 8.69, 7.59], [11.21, 1.65, 4.07], [8.88, 3.77, 3.05], [6.41, 0.48, 4.47], [3.38, 11.4, 9.06], [10.59, 2.85, 6.74], [1.01, 6.51, 10.71], [11.0, 4.29, 0.83], [10.94, 1.17, 1.06], [2.6, 1.03, 0.34], [3.17, 0.43, 3.57], [3.2, 4.73, 0.37], [10.84, 8.56, 7.59], [3.91, 8.98, 4.2], [7.9, 1.07, 1.48], [7.22, 6.96, 2.97], [0.85, 8.33, 4.73], [9.11, 11.4, 7.09], [6.1, 11.19, 10.34]], "La": [[8.89, 1.74, 9.98], [0.26, 10.13, 10.36], [3.55, 2.56, 6.44], [6.9, 3.32, 7.24], [9.25, 9.83, 3.86], [3.81, 8.7, 11.11], [5.26, 5.81, 9.34], [5.22, 3.55, 3.24], [9.81, 6.02, 5.22], [1.4, 5.43, 7.26], [8.23, 8.69, 10.58], [5.59, 6.53, 5.85], [9.29, 5.72, 9.04], [7.51, 4.67, 0.22], [1.68, 5.24, 3.47], [1.02, 11.28, 6.49]], "N": [[3.24, 6.38, 10.73], [7.64, 10.77, 5.72], [10.55, 0.67, 5.76], [6.71, 1.46, 11.38], [4.16, 0.28, 10.98], [4.86, 9.83, 8.85], [7.57, 11.07, 8.74], [10.69, 10.47, 8.16], [10.33, 4.82, 7.17], [2.94, 2.85, 10.87], [6.2, 9.62, 0.06], [10.42, 5.89, 11.24], [0.0, 8.35, 2.81], [1.28, 5.17, 0.9], [11.14, 2.48, 10.92], [1.99, 10.12, 4.08], [5.54, 8.05, 3.13], [10.17, 3.31, 4.71], [10.17, 5.34, 2.52], [0.93, 2.64, 7.56], [10.5, 8.7, 5.59], [0.95, 11.34, 0.99], [3.57, 9.68, 1.77], [9.07, 2.84, 1.25], [4.92, 10.85, 3.78], [4.73, 9.04, 6.1], [8.54, 8.1, 2.01], [7.18, 4.9, 2.64]], "O": [[3.8, 6.75, 7.64], [9.0, 1.89, 7.62], [2.31, 9.65, 9.24], [9.14, 7.89, 8.36], [5.57, 4.16, 5.48], [2.58, 4.39, 5.47], [4.46, 1.72, 4.47], [1.44, 8.39, 0.17], [10.05, 0.52, 2.84], [0.5, 6.34, 5.25], [7.73, 7.06, 4.83], [3.22, 0.22, 7.09], [10.32, 8.7, 11.42], [3.4, 1.66, 2.03], [0.23, 2.6, 2.24], [4.87, 3.57, 8.57], [2.7, 7.35, 4.22], [1.52, 8.78, 6.74], [7.25, 2.03, 3.3], [7.82, 3.74, 9.56], [6.83, 5.67, 7.54], [5.2, 0.97, 8.79], [0.37, 7.31, 8.9], [3.7, 4.93, 2.29], [7.21, 6.6, 10.51], [5.27, 4.21, 11.32], [1.64, 1.37, 4.65], [9.32, 0.18, 0.24], [1.21, 4.79, 9.53], [7.34, 11.02, 2.69], [1.64, 0.68, 9.82], [6.02, 1.18, 6.38]]}}, "density": {"method": "The volume that VASP's r²SCAN+rVV10 gave after the learned potential's quench.", "known_error": "It was 4% from the measured density (root mean square) in 45 oxide glasses and dense films.", "g_per_cm3": 8.19}, "thermal_conductivity": {"method": "Calculated by the harmonic theory of Allen and Feldman, in r²SCAN+rVV10 without spin, by our plane-wave PAW DFT code. That relaxed the cell's atoms again at its volume, to 0.003 eV/Å, and found its force constants by perturbation theory, at 500 eV and Γ. They were interpolated to 4×4×4 wavevectors, with the long-ranged forces of the Born charges. A mode's diffusivity sums its couplings to the others by the heat flux, and we gave that sum's delta function a Gaussian's standard deviation of 0.94 meV, which is four spacings of the lower half of the modes. The modes have Bose–Einstein statistics, and the structure is frozen at every temperature. Anharmonicity, the long free paths of sound waves, any electrons' heat and a film's interfaces are left out.", "known_error": "It usually reads low, and it failed its check on films. For about 55 bulk oxide glasses at room temperature, it gave a median 0.8 of the measured value, and 0.65 to 1.1 for eight in ten. About a quarter of those were measured as diffusivities, which we multiplied by our own heat capacities. For 19 oxide and nitride films the median was 0.8 too, but that range was 0.5 to 1.6, and it predicted the changes between one laboratory's films no better than assuming none. In–Zn and In–Ga–Zn oxides read 0.45 to 0.75, and no oxide of Hf or Zr could be checked. Other temperatures are nearly unchecked, and the cold values can be much lower still, as Si₃N₄'s was at 100 K.", "cautions": ["Some of these results are doubtful; see the notes after them."], "at_300_k_w_per_m_k": 0.75, "along_x_y_and_z_at_300_k_w_per_m_k": [0.746, 0.674, 0.829], "by_temperature_w_per_m_k": {"100 K": 0.417, "150 K": 0.544, "200 K": 0.637, "250 K": 0.703, "300 K": 0.75, "400 K": 0.807, "500 K": 0.838, "600 K": 0.857}, "notes_on_the_results": {"cautions": ["In this cell, some interpolated modes away from Γ are imaginary, and are left out."]}}, "dielectric_response": {"method": "Perturbation theory in r²SCAN+rVV10 by our DFT code, on a shifted 2×2×2 mesh, with the ions' part from the harmonic modes at Γ. One soft mode can dominate that part in a cell.", "known_error": "These weren't themselves checked against measurements. In 356 oxide cells both constants were a median 2% above those of a method in VASP, whose static constant erred by about 25% against measured oxides. That one was 1.6 to 1.8 times too high for five of nine films with much La or Zr, and only 0.4 to 0.6 of the four highest measured constants, those of Nb₂O₅, SrTa₂O₆, LaLuO₃ and a bismuth borate.", "electronic_dielectric_constant": 5.58, "static_dielectric_constant": 28.4, "mean_born_charges_e": {"Hf": 4.44, "La": 4.23, "N": -3.28, "O": -2.72}}, "notes_on_the_results": {"remarks": ["1 of the 6 melts showed Bragg peaks at first, and ended amorphous only when cooled again, faster."]}, "run_times": ["r²SCAN+rVV10 relaxation, perturbation theory with a field and Allen–Feldman sums in our DFT code (101 atoms): 1,049 s on 16 vCPUs (AMD EPYC)."]}